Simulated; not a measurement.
{"formula": "VWMnCo9", "space_group": "R3m", "property": "relaxed structure and formation energy", "method": {"name": "r²SCAN", "program": "dft", "known_error": "On magnetic metals in our tests, it missed measured formation enthalpies by 0.08 eV per atom and volumes by 2% on average. Its competing phases and elements may have used any of our builds. Put on one zero, their energies agreed within 0.13 meV per atom in nine of ten, but about one magnetic run in fifty ended in another state."}, "notes": ["A learned potential took the relaxation's first steps, and DFT finished it. No distortion of lower symmetry was looked for, except any that an order of spins or orbitals brings, so the crystal may be unstable against one.", "The values with spin–orbit coupling rest on a further run, with no atom moved and the spins started along c. All the others leave it out.", "The hull is built from a list of measured and predicted phases of these elements, in the same method. Most of those were relaxed by a learned potential and then loosely by DFT, which in a few left the potential's cell as it was.", "In our tests the cohesive energies of 22 transition metals missed by 0.4 eV per atom on average, and a compound carries its elements' errors in proportion.", "The states at the Fermi level are averaged over about 0.1 eV.", "A label such as Co1 counts that element's sites, in the structure's order.", "Our list of phases has no other structure of this formula, so none was compared.", "r²SCAN puts the magnetic metals Cr, Fe and Co too low in energy beside many of their compounds, so one that has been made can seem unstable, most of all where that element is among its competing phases. In our tests, the formation energies of CoSb, Co₂P, Zr₂Co, HfCo₂, FeGe, FeSi and Cr₃Si lay about 0.1 to 0.2 eV per atom above measured ones, but those of Pt's alloys with Cr or Fe (CrPt₃, FePt, FePt₃ and Fe₃Pt) lay about as far below.", "r²SCAN can give a metal moments that are too large, or that the real one lacks, and can choose the wrong order."], "values": {"formation_energy_eV_per_atom": 0.08, "energy_above_hull_meV_per_atom": 152, "cohesive_energy_eV_per_atom": 4.79, "band_gap_eV": 0.0, "states_at_fermi_level_per_eV_per_atom": 0.75, "unenhanced_sommerfeld_coefficient_mJ_per_K2_per_mol_of_atoms": 1.77, "density_g_per_cm3": 9.97, "volume_Å3_per_atom": 11.38, "magnetic_order": "ferrimagnetic", "kind_of_order_is_decided_in_this_method": true, "net_moment_μB_per_formula_unit": 13.04, "formation_energy_with_spin_orbit_eV_per_atom": 0.082, "band_gap_with_spin_orbit_eV": 0.0, "states_at_fermi_level_with_spin_orbit_per_eV_per_atom": 0.76, "dimensions_of_bonding": 3, "is_polar": true, "nearest_neighbours_Å": {"Co–Co": 2.44, "V–Co": 2.49, "W–Co": 2.51, "Mn–Co": 2.52}, "neighbours": {"V": "12 Co (3 at 2.49, 6 at 2.52 and 3 at 2.55 Å) [cuboctahedron]", "W": "12 Co (3 at 2.51, 6 at 2.52 and 3 at 2.58 Å) [anticuboctahedron]", "Mn": "12 Co (6 at 2.52 and 6 at 2.57 Å) [anticuboctahedron]", "Co1": "8 Co at 2.46 to 2.58 Å, 2 W at 2.52 Å, 1 V at 2.55 Å and 1 Mn at 2.57 Å [anticuboctahedron]", "Co2": "8 Co (2 at 2.46, 2 at 2.51 and 4 at 2.52 Å), 2 V at 2.52 Å, 1 Mn at 2.57 Å and 1 W at 2.58 Å [cuboctahedron]", "Co3": "8 Co at 2.44 to 2.60 Å, 1 V at 2.49 Å, 1 W at 2.51 Å and 2 Mn at 2.52 Å [anticuboctahedron]"}, "shortest_distances_of_other_pairs_Å": {"W–Mn": 3.51, "V–Mn": 3.55, "V–W": 3.65}, "lowest_mixture_of_other_formulas": [{"formula": "Co", "share_of_atoms": 0.583}, {"formula": "VMnCo2", "space_group": "Fm-3m", "share_of_atoms": 0.286, "formation_energy_eV_per_atom": -0.212, "structure_is_from": "our own calculations"}, {"formula": "VW7", "space_group": "P4/mmm", "share_of_atoms": 0.095, "formation_energy_eV_per_atom": -0.056, "structure_is_from": "OQMD"}, {"formula": "MnCo2", "space_group": "Cmmm", "share_of_atoms": 0.036, "formation_energy_eV_per_atom": -0.151, "structure_is_from": "our own calculations"}], "energy_above_that_mixture_meV_per_atom": 152}, "structure": {"cell": {"a": 5.036, "c": 18.652}, "sites": [["V", "3a", 0, 0, 0], ["W", "3a", 0, 0, 0.2149], ["Mn", "3a", 0, 0, 0.7759], ["Co", "9b", 0.1639, 0.8361, 0.5555], ["Co", "9b", 0.1664, 0.8336, 0.3289], ["Co", "9b", 0.1718, 0.8282, 0.1067]], "relaxed_in": "r²SCAN", "before_relaxation": {"source": "a calculated one, made by putting other elements into a structure from the Materials Project or the Crystallography Open Database and relaxing it with the learned potential PET-OMat", "space_group": "R3m", "cell": {"a": 5.017, "c": 18.197}, "sites": [["V", "3a", 0, 0, 0], ["W", "3a", 0, 0, 0.2204], ["Mn", "3a", 0, 0, 0.7806], ["Co", "9b", 0.1647, 0.8353, 0.5551], ["Co", "9b", 0.1695, 0.8305, 0.3344], ["Co", "9b", 0.1716, 0.8284, 0.1098]]}}, "notes_on_the_results": {"notes": ["The formation energy is relative to bcc V, bcc W, antiferromagnetic δ-Mn (lower in r²SCAN than its usual form) and ferromagnetic fcc Co (lower in r²SCAN than its usual form)."]}, "run_times": {"relaxation_and_ground_state": ["The learned potential PET-OMat, first guess at the structure, which DFT may not use (12 atoms): 9 s on 4 vCPUs (Intel Xeon).", "r²SCAN single point (12 atoms, 108 k-points, spin-polarised): 43 s on 4 vCPUs (AMD EPYC 9R45).", "r²SCAN relaxation (12 atoms, 320 k-points, spin-polarised, 7 steps): 2.5 min on 4 vCPUs (Intel Xeon Platinum 8488C).", "r²SCAN single point, 14 runs (12 atoms, spin-polarised, light settings): from 24 s to 71 s (both of those: 245 k-points) on 4 vCPUs (AMD EPYC), summing to 8.1 min.", "r²SCAN single point, 63 runs (spin-polarised): from 9 s to 1.9 min (both of those: 24 atoms, 121 k-points, light settings) on 16 vCPUs, summing to 37 min.", "r²SCAN single point (12 atoms, 700 k-points, spin-polarised): 1.7 min on 4 vCPUs (Intel Xeon 6975P-C).", "r²SCAN relaxation, 2 runs (12 atoms, spin-polarised, 8 steps): 73 s (700 k-points) and 95 s (320 k-points) on 16 vCPUs (AMD EPYC).", "r²SCAN single point with band energies (12 atoms, 700 k-points, bands at 168 k-points, spin-polarised): 2.3 min on 4 vCPUs (Intel Xeon 6975P-C).", "r²SCAN single point with density of states (12 atoms, 196 k-points, 1,568-point k-mesh for the density of states, spin-polarised): 64 s on 4 vCPUs (Intel Xeon 6975P-C).", "r²SCAN+SOC single point with density of states (12 atoms, 196 k-points, 1,568-point k-mesh for the density of states): 5.9 min on 16 vCPUs (Intel Xeon).", "Together these used 13 vCPU-hours."]}}